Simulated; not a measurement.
{"material": "amorphous Hf₈₁Si₁₉ oxynitride with 36% N", "family": "amorphous high-κ oxides", "design": {"base": "Hf", "second": "Si", "second_percent": 19, "third": null, "third_percent": 0, "fourth": null, "fourth_percent": 0, "nitrogen": 36}, "nominal_atomic_percent": {"Hf": 30.06, "N": 22.64, "O": 40.25, "Si": 7.05}, "method": "One cell of this glass, which learned potentials quenched from the melt and DFT then relaxed. One cell's values scatter about the glass's. Springs kept the hot anions from pairing. So fast a quench leaves more disorder than a real glass has, and the composition may really crystallise or unmix. VASP then calculated the cells in r²SCAN+rVV10 at one k-point, without spin. A cell counts as relaxed if no force is over 0.15 eV/Å. A learned potential proposes how the ions follow a strain or a field, and directions in which it slides are pinned. That can leave one cell's modulus a fifth too high. The moduli are Voigt's averages, an upper bound. Neighbours are counted within 1.32 times the cation's usual distance to its three nearest anions, and their means are over the cations. The mean bond length averages each kind of bond's median. The formation energy is from the elements' crystals and molecules, whose runs had their own cutoff and k-meshes, with no correction. The electrons' responses are plain r²SCAN's. The spectrum is of independent electrons on a finer mesh, with the empty bands raised by HSE06's shift. Tauc's line is fitted where α is 30,000 to 200,000 per cm, and no gap is given where it ends well below the cells' lowest transitions. The index is at 633 nm, from ε∞ in a finite field, with that spectrum's dispersion.", "check_against_measurements": {"summary": "Against measurements on dense films and bulk glasses of oxides and oxynitrides, this method's mean error, and its root-mean-square error in a change, were: density 1% low and 5% (45 cases); Young's modulus 18% low and 21% (29 cases); index 1% high and 3% (34 cases); dielectric constant κ 3% low and 37% (76 cases); Tauc gap 13% low and 23% (31 cases, and 1 with no value). Over amorphous materials of all sorts, they were 1% high and 2% for 50 bond lengths, and 1% high and 13% for 53 coordination numbers. No formation energy or thermal conductivity was compared.", "properties": {"density": {"bar": "met", "least_change_taken_as_resolved": "12%"}, "Young's modulus": {"bar": "missed, with an error in a change of 21% (23% among films), against a bar of 11% and 64% for predicting no change", "least_change_taken_as_resolved": "26%"}, "refractive index": {"bar": "missed, with an error in a change of 4.1% among films, against a bar of 3.5% and 19% for predicting no change", "least_change_taken_as_resolved": "7%"}, "dielectric constant κ": {"bar": "missed, with an error in a change of 37% (45% among films), against a bar of 15% and 90% for predicting no change", "least_change_taken_as_resolved": "57%"}, "Tauc gap": {"bar": "missed, with an error in a change of 23%, against a bar of 9% and 39% for predicting no change", "least_change_taken_as_resolved": "26%"}, "mean bond length": {"bar": "missed, with an error in a change of 2.7% among films, against a bar of 2% and 22% for predicting no change", "least_change_taken_as_resolved": "4%"}, "mean coordination number": {"bar": "missed, with an error in a change of 13% (15% among films), against a bar of 10% and 69% for predicting no change", "least_change_taken_as_resolved": "17%"}}}, "atoms_in_the_cell": {"Hf": 29, "N": 22, "O": 39, "Si": 7}, "density_g_per_cm3": 8.287, "youngs_modulus_gpa": 163.451, "mean_coordination": 5.639, "mean_bond_length_angstrom": 2.078, "formation_energy_ev_per_atom": -2.815, "static_dielectric_constant": 16.192, "refractive_index": 2.189, "tauc_gap_ev": 3.847, "bulk_modulus_gpa": 117.48, "shear_modulus_gpa": 64.446, "electronic_dielectric_constant": 4.584, "hse06_gap_between_levels_at_gamma_ev": 3.923, "failures": [], "structure_from_the_learned_potential": {"cubic_cell_side_angstrom": 10.838, "positions_angstrom": {"Hf": [[1.953, 7.913, 5.821], [8.789, 7.465, 5.927], [4.611, 10.127, 2.104], [3.953, 5.137, 10.517], [1.264, 8.776, 1.387], [8.929, 1.237, 9.021], [8.171, 6.032, 3.065], [3.765, 10.664, 7.227], [1.76, 0.102, 3.934], [7.534, 1.338, 1.855], [2.956, 3.433, 4.818], [5.797, 10.021, 9.72], [5.687, 5.213, 5.426], [8.369, 3.346, 4.689], [0.414, 1.936, 6.725], [0.345, 8.956, 9.07], [7.459, 4.693, 0.302], [2.491, 6.225, 2.935], [5.631, 7.421, 0.903], [5.63, 2.6, 7.449], [10.562, 3.61, 2.491], [3.295, 7.989, 9.393], [7.356, 9.375, 3.561], [5.138, 3.75, 2.438], [8.75, 9.629, 0.171], [4.592, 2.153, 10.541], [8.695, 4.07, 7.741], [0.21, 5.076, 5.572], [3.266, 5.026, 7.473]], "N": [[9.428, 8.181, 9.701], [0.642, 7.047, 2.371], [5.14, 0.958, 6.167], [3.512, 3.455, 1.108], [6.419, 2.872, 0.97], [9.771, 9.001, 7.274], [6.346, 0.48, 3.442], [7.077, 3.826, 6.315], [8.932, 7.865, 3.593], [9.589, 4.882, 3.974], [4.814, 8.996, 8.112], [2.458, 1.521, 10.615], [9.936, 3.251, 5.909], [4.332, 3.753, 6.286], [0.093, 7.349, 5.196], [4.452, 2.46, 3.817], [4.85, 6.359, 6.924], [4.559, 3.695, 9.125], [7.814, 10.227, 9.044], [5.157, 6.841, 9.643], [5.692, 8.533, 2.689], [7.345, 7.69, 7.605]], "O": [[7.556, 6.562, 1.218], [9.542, 5.767, 6.848], [4.958, 0.925, 8.86], [9.233, 0.863, 7.016], [3.423, 6.647, 1.223], [2.661, 5.905, 9.218], [4.142, 5.113, 3.821], [1.387, 1.832, 2.462], [2.852, 7.768, 4.02], [1.546, 3.773, 6.689], [6.877, 8.829, 0.143], [7.179, 6.596, 4.915], [8.072, 4.99, 9.348], [2.221, 5.899, 5.924], [0.82, 3.652, 0.837], [5.552, 0.418, 0.623], [2.562, 10.081, 9.127], [9.032, 4.458, 1.469], [8.976, 2.241, 3.023], [4.303, 9.023, 0.188], [0.231, 0.295, 9.019], [8.688, 0.964, 0.181], [1.846, 1.774, 5.105], [6.824, 4.434, 3.548], [7.436, 2.444, 8.566], [10.77, 9.812, 0.43], [3.862, 10.808, 3.933], [2.494, 9.915, 5.845], [5.545, 5.316, 1.018], [8.293, 9.753, 5.358], [1.793, 8.006, 7.846], [1.556, 7.986, 10.423], [0.421, 9.436, 3.35], [10.154, 2.807, 8.488], [0.052, 0.114, 5.467], [8.319, 10.202, 2.095], [2.56, 10.122, 2.058], [1.391, 4.464, 3.735], [2.258, 1.318, 7.818]], "Si": [[5.053, 1.016, 4.461], [9.56, 10.335, 6.209], [10.634, 7.891, 3.592], [5.691, 7.387, 8.014], [8.437, 8.704, 8.418], [2.006, 2.544, 1.062], [1.837, 0.706, 9.296]]}}, "structure_relaxed_by_dft": {"cubic_cell_side_angstrom": 10.81, "positions_angstrom": {"Hf": [[1.98, 7.87, 5.803], [8.773, 7.435, 5.908], [4.591, 10.114, 2.094], [3.915, 5.122, 10.501], [1.287, 8.743, 1.38], [8.913, 1.249, 9.007], [8.159, 6.003, 3.043], [3.749, 10.651, 7.221], [1.768, 0.079, 3.954], [7.517, 1.308, 1.832], [2.937, 3.425, 4.804], [5.804, 10.007, 9.687], [5.664, 5.218, 5.411], [8.337, 3.294, 4.669], [0.409, 1.925, 6.714], [0.349, 8.923, 9.052], [7.434, 4.701, 0.281], [2.486, 6.193, 2.918], [5.615, 7.409, 0.902], [5.625, 2.61, 7.431], [10.542, 3.599, 2.464], [3.277, 7.973, 9.373], [7.317, 9.322, 3.579], [5.139, 3.749, 2.439], [8.737, 9.594, 0.178], [4.609, 2.147, 10.517], [8.688, 4.073, 7.715], [0.211, 5.064, 5.539], [3.231, 4.972, 7.468]], "N": [[9.403, 8.131, 9.688], [0.632, 7.007, 2.36], [5.132, 0.957, 6.166], [3.509, 3.444, 1.114], [6.403, 2.868, 0.98], [9.745, 8.977, 7.264], [6.34, 0.464, 3.439], [7.066, 3.834, 6.299], [8.912, 7.838, 3.592], [9.566, 4.852, 3.96], [4.793, 8.985, 8.102], [2.458, 1.522, 10.59], [9.913, 3.243, 5.889], [4.334, 3.753, 6.273], [0.105, 7.333, 5.19], [4.45, 2.458, 3.818], [4.79, 6.367, 6.899], [4.559, 3.691, 9.11], [7.819, 10.197, 9.031], [5.137, 6.814, 9.622], [5.647, 8.508, 2.683], [7.313, 7.672, 7.587]], "O": [[7.531, 6.553, 1.202], [9.532, 5.755, 6.829], [4.933, 0.921, 8.843], [9.191, 0.873, 6.997], [3.395, 6.655, 1.203], [2.654, 5.891, 9.192], [4.131, 5.1, 3.813], [1.352, 1.866, 2.454], [2.843, 7.762, 3.978], [1.549, 3.752, 6.669], [6.86, 8.8, 0.133], [7.149, 6.608, 4.904], [8.04, 5.012, 9.301], [2.229, 5.856, 5.874], [0.834, 3.682, 0.806], [5.595, 0.424, 0.619], [2.522, 10.045, 9.101], [8.998, 4.445, 1.447], [8.969, 2.221, 3.0], [4.285, 9.026, 0.188], [0.212, 0.308, 8.983], [8.694, 0.964, 0.192], [1.848, 1.757, 5.097], [6.816, 4.434, 3.561], [7.415, 2.457, 8.571], [10.764, 9.775, 0.411], [3.857, 10.782, 3.932], [2.506, 9.882, 5.83], [5.516, 5.306, 1.026], [8.26, 9.727, 5.36], [1.784, 7.981, 7.818], [1.546, 7.942, 10.399], [0.425, 9.403, 3.335], [10.144, 2.807, 8.463], [0.054, 0.107, 5.464], [8.266, 10.138, 2.092], [2.544, 10.127, 2.058], [1.381, 4.454, 3.711], [2.254, 1.327, 7.806]], "Si": [[5.053, 1.014, 4.459], [9.527, 10.306, 6.208], [10.611, 7.863, 3.581], [5.658, 7.373, 7.99], [8.419, 8.666, 8.405], [2.0, 2.553, 1.051], [1.819, 0.707, 9.282]]}}, "run_times": ["melt and quench on the learned potential PET-MAD-S 1.6 (with VASP's single points, to correct its pressure), 6 runs (97 atoms): 3,283 to 7,360 s each on 4 vCPUs (AMD EPYC, Intel Xeon).", "r²SCAN+rVV10 relaxation in VASP, 6 runs (97 atoms): 333 to 913 s each on 16 vCPUs (AMD EPYC, Intel Xeon).", "r²SCAN response to a field in VASP, 4 runs (97 atoms): 1,292 to 2,498 s each on 16 vCPUs (AMD EPYC, Intel Xeon).", "r²SCAN+rVV10 force constants in VASP, 4 runs (97 atoms): 396 to 633 s each on 16 vCPUs (AMD EPYC).", "r²SCAN+rVV10 elastic constants in VASP, 6 runs (97 atoms): 822 to 1,423 s each on 16 vCPUs (AMD EPYC).", "HSE06 levels in VASP, 4 runs (97 atoms): 200 to 269 s each on 16 vCPUs (AMD EPYC).", "r²SCAN optical spectrum in VASP, 4 runs (97 atoms): 669 to 1,073 s each on 16 vCPUs (AMD EPYC, Intel Xeon)."]}